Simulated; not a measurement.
{"formula": "Mn3O4", "space_group": "I4_1/amd", "property": "surface energy and band edges", "of": {"face": "(1 1 0)", "terminations": ["2 O, with 2 Mn at 0.11 Å beneath it as cut", "Mn, with 2 O at 0.90 Å beneath it as cut"]}, "method": {"name": "r²SCAN+U (U = 1.7 eV on Mn) on a slab", "program": "dft"}, "notes": ["The cut breaks 15.4 Mn–O (1.93 to 2.04 Å) bonds per nm², for the two new faces together.", "The slab's two sides differ, so its energy and stress are their means, and any pair of numbers is in the order of the terminations.", "With a U, the d or f electrons at a face may have several states, and no other was sought.", "The slab is bare and stoichiometric. A learned potential (PET-OMat) chose its cut.", "The remaining notes are on the crystal's structure and ground state.", "In our tests on oxides, the gap in r²SCAN with a U missed measured ones by 0.5 eV on average, and was about as often too wide as too narrow.", "r²SCAN+U can choose the wrong magnetic order, or give one to a crystal that really has none."], "caution": "Some of these results are doubtful; see the notes after them.", "values": {"mean_surface_energy_J_per_m2": null, "ionisation_energy_eV": null, "electron_affinity_eV": null}, "structure": {"origin_choice": 2, "cell": {"a": 5.78, "c": 9.478}, "sites": [["Mn", "4a", 0, 0.75, 0.125], ["Mn", "8d", 0, 0, 0.5], ["O", "16h", 0, 0.0277, 0.258]], "relaxed_in": "r²SCAN+U (U = 1.7 eV on Mn)", "starting_structure": "a measured one from the Crystallography Open Database", "slab": {"atoms": 70, "thickness_A": 20.3, "surface_cell": {"a": 6.27, "b": 6.27, "gamma": 98.2}}}, "ground_state": {"method": "r²SCAN+U", "program": "dft", "energy_above_hull_meV_per_atom": 0, "magnetic_order": "antiferromagnetic"}, "notes_on_the_results": {"notes": ["As cut, the slab has an electric field inside, from a polar cut or from charge that passes between its sides, and it wasn't relaxed. Another termination of this face needn't have one. Such a field tilts a slab's levels, and makes its energy depend on its thickness. So its figures are unreliable, and none is given as a value.", "The remaining notes are on the crystal's structure and ground state.", "In its magnetic order, a distortion strains the crystal by up to 0.5% and shifts atoms by up to 0.02 Å, which is averaged out in the structure that is given."], "on_the_method": {"known_error": "None applies, since it gives no value."}}, "run_times": {"this_property": ["The learned potential PET-OMat, first guess at the structure, which DFT may not use (14 atoms): 10 s on 4 vCPUs (AMD EPYC).", "The learned potential PET-OMat, screening and relaxations of candidate slabs, 3 runs (at most 96 atoms): from 46 s (1 face) to 4.5 min (12 faces) on 16 vCPUs (Intel Xeon), summing to 7.7 min.", "r²SCAN+U single point, 23 runs (spin-polarised): from 22 s (28 atoms, 54 k-points) to 13 min (84 atoms, 60 k-points, cell with vacuum) on 16 vCPUs (AMD EPYC), summing to 85 min.", "r²SCAN+U single point, 3 runs (14 atoms, spin-polarised): from 25 s (72 k-points) to 33 s (96 k-points) on 4 vCPUs (AMD EPYC), summing to 89 s.", "r²SCAN+U single point, 5 runs (spin-polarised, cell with vacuum): from 6.9 min (70 atoms, 81 k-points) to 24 min (140 atoms, 45 k-points) on 32 vCPUs (AMD EPYC), summing to 61 min.", "r²SCAN+U relaxation in a fixed cell, 13 runs (spin-polarised): from 20 s (14 atoms, 72 k-points, 5 steps) to 14 min (28 atoms, 720 k-points, 5 steps) on 16 vCPUs (AMD EPYC), summing to 54 min.", "r²SCAN+U relaxation in a fixed cell, 2 runs (spin-polarised, cell with vacuum, 6 steps): 7.2 min (84 atoms, 28 k-points) and 12 min (140 atoms, 18 k-points) on 32 vCPUs (AMD EPYC).", "r²SCAN+U single point with band energies, 2 runs (spin-polarised, cell with vacuum): 12 min (84 atoms, 60 k-points, bands at 22 k-points) and 12 min (140 atoms, 9 k-points, bands at 20 k-points) on 16 vCPUs (AMD EPYC).", "r²SCAN+U single point with band energies (14 atoms, 4×4×4 k-mesh, bands at 1 k-point, spin-polarised): 19 s on 4 vCPUs (AMD EPYC).", "r²SCAN+U single point with band energies (140 atoms, 45 k-points, bands at 17 k-points, spin-polarised, cell with vacuum): 19 min on 32 vCPUs (AMD EPYC).", "HSE06 single point with band energies (14 atoms, 4×4×4 k-mesh, bands at 3 k-points, spin-polarised): 72 s on 16 vCPUs (Intel Xeon).", "HSE06 single point (84 atoms, 4 k-points, spin-polarised, cell with vacuum): 2.1 h on 32 vCPUs (AMD EPYC).", "HSE06 single point, unfinished (84 atoms, 8 k-points, spin-polarised, cell with vacuum): 5.0 h on 32 vCPUs (AMD EPYC).", "HSE06 single point, unfinished (56 atoms, 8 k-points, spin-polarised, cell with vacuum): 10 h on 16 vCPUs (AMD EPYC).", "Together these used 485 vCPU-hours.", "These runs were for 7 cuts of its faces together."]}}